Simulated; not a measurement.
{"formula": "CaY2SnN", "space_group": "P4/mmm", "property": "optical response and colour of a metal", "method": {"name": "r²SCAN", "program": "dft", "known_error": "In our tests on 21 metals, its reflectance near 633 nm missed the measured one by 4 percentage points in the median, but by 19 to 28 in copper, TiN and AuAl₂, and in an earlier test by 38 in VN."}, "notes": ["The spectrum is that of independent particles, without local fields or spin–orbit coupling. The free electrons' damping isn't calculated, but taken as 0.1 eV. The transitions between bands are smeared by 0.1 eV, and their lifetimes, which would smooth peaks and dips, are left out.", "A reflectance is a flat surface's at normal incidence, and the colour is that of its mirror reflection in daylight. They and ε are means over polarisations. The film is free-standing and has that mean ε, and the sunlight is AM1.5G. The sphere is far smaller than the wavelength, and a value for a range is a mean over photon energy. The dip is the lowest clear local minimum from 390 to 750 nm, and its place is only rough.", "The lowest plasmon is taken as the first energy at which ε₁ rises through zero with an ε₂ under 2, or under 5 if that zero is sharp. The strongest peak of energy loss can lie far higher. Over 8 eV ε₁ often grazes zero, so the plasmon can be many eV wide, and another zero could have counted. Its energy hasn't been tested against measurement."], "values": {"unscreened_plasma_energy_of_free_electrons_eV": 3.28, "polarisation_of_plasmon_and_onset": "none, as they are those of the mean ε", "lowest_plasmon_eV": 8.25, "interband_onset_eV": null, "reflectance_percent": {"450 nm": 37, "550 nm": 34, "633 nm": 35, "650 nm": 35}, "permittivity_at_633_nm": {"ε1": 6.0, "ε2": 9.0}, "dip_in_reflectance": {"wavelength_nm": 700, "reflectance_percent": 33}, "interband_ε2": {"0.5 eV": 13, "0.75 eV": 13, "1 eV": 13, "1.25 eV": 9.9, "1.5 eV": 8.9, "2 eV": 8.7, "3 eV": 14, "5 eV": 7.9}, "colour_CIELAB": {"L*": 65, "a*": 2, "b*": -4, "C*": 4}, "sunlight_absorbed_by_an_opaque_piece_percent": 60, "daylight_through_a_10_nm_film_percent": 43, "width_of_hyperbolic_range_eV": 0.0, "absorption_of_a_small_sphere_in_water_um2_per_um3": {"400 to 700 nm": 12, "700 to 1350 nm": 9.2}, "mean_interband_ε2_from_800_to_2500_nm": 11}, "structure": {"cell": {"a": 4.79, "c": 4.842}, "sites": [["Ca", "1a", 0, 0, 0], ["Y", "2e", 0, 0.5, 0.5], ["Sn", "1c", 0.5, 0.5, 0], ["N", "1b", 0, 0, 0.5]], "relaxed_in": "r²SCAN", "starting_structure": "a calculated one from the Alexandria database"}, "ground_state": {"method": "r²SCAN", "program": "dft", "energy_above_hull_meV_per_atom": 52, "magnetic_order": "none"}, "notes_on_the_results": {"notes": ["The mean ε₁ first rises through zero at 0.89 eV, but with an ε₂ of 14 that is too damped to count as a plasmon. The lowest zero that is sharp, or has little loss, is the plasmon at 8.25 eV.", "Up to 8 eV, the mean ε₂ of the transitions between bands has a local peak of 14 at 3.1 eV. It is already over 1 at 0.3 eV, the lowest energy that is looked at, so no onset is given. A clear window, in which it stays under 1 just above the plasmon, is looked for only where the plasmon lies under 5 eV.", "At 633 nm, depending on the polarisation, it reflects 36% across c and 32% along c, a contrast of 3 points by the unrounded values.", "The absorption of a small sphere of it in water has no strong, clear peak between 0.5 and 5 eV, but rises to 61 μm² per μm³ by 5 eV. The sphere's plasmon needs ε₁ near −3.5 and a small ε₂.", "From 4.20 eV to 4.51 eV, ε₁ is negative for one polarisation and positive for another, and that is the widest of several such stretches. But to count as hyperbolic it has to be larger in size than ε₂ in both, and no such range is 0.05 eV wide. Within that stretch it comes nearest at 4.28 eV, where ε is 0.28 + 8.4i across c and −1.2 + 9.5i along c."]}, "run_times": {"this_property": ["r²SCAN single point with independent-particle optics (5 atoms, 588 k-points, 294-point k-mesh for the optics, 77 bands, k·p interpolation between the k-points): 37 s on 4 vCPUs (AMD EPYC)."]}}